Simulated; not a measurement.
{"film": "amorphous Zr₂Al₂O₇", "gas": "Ar", "method": "Plane-wave PAW DFT in VASP 6.6.1, at Γ, in fixed periodic cells with one neutral molecule or atom of the gas. The learned potential PET-MAD-S 1.6, with D3, proposed the sites and paths, and chose the optimiser's steps. Any structure here was then relaxed on r²SCAN+rVV10's own forces, with a cutoff of 400 eV and VASP's standard PAW datasets for most non-metals. Those settings also gave the vibrations, and leave multiple bonds such as N₂'s about 1% too long. Energies are single points at those structures, with more accurate datasets and a cutoff of 600 eV, in r²SCAN+rVV10, rev-vdW-DF2, PBE0-D3(BJ) and r²SCAN. The last lacks long-range dispersion, and any of them may prefer another site or path than the first's. Spin is assumed to be absent. Energies have no zero-point or thermal term, unless they say so.", "cells": "The film is modelled by 6 periodic cells, with no surface, which were chosen from 8 for a low energy and a wide gap. First the learned potential PET-MAD-S 1.6 quenched them from the melt at a median of about 60 K/ps, with springs to keep hot anions from pairing. r²SCAN, in an earlier build of our DFT code, then aged each by keeping whichever of over 100 local disturbances lowered it, and r²SCAN+rVV10 relaxed it to zero stress. This case tried 5 of them, with their atoms relaxed again in VASP.", "check_against_measurements": "This case has no verdict of its own. r²SCAN+rVV10's medians, with zero-point energy, were compared with measurements by marks that were set beforehand. Plain, melt-quenched amorphous SiO₂ passes, against silica glass. For He, Ne, H₂, O₂, Ar and N₂ the barriers to diffusion are off by 0.11 eV (14%) on average, and the permeabilities, at 200 to 1,000 °C, by a factor of 5. With Kr too, the permeabilities' activation energies are off by 0.16 eV (19%). Ar's barriers are too high, and O₂'s and N₂'s too low. SiO₂ of ordinary density that was built by bond switching is too open: its permeabilities are about 30 times too high, and their activation energies just miss their mark of 25%. A looser set of four barriers to diffusion, whose real films may differ from these cells, is off by 44%, and misses its mark of 35%. He's in amorphous ZrSiO₄ is within 1%, and water's is too low by under 10% in SiO₂ and by about a quarter in porous SiCOH, but H₂'s in hydrogenated carbon is six times too high. Against membranes that probably have pores or defects, with no mark, the activation energies of He and H₂ in SiC:H are six to eight times too high, and in the most methylated SiCOH, He's is about 20% too high and CO₂'s a third of the measured one. So a deposited film may pass a gas far more easily than these cells do.", "known_errors": "These are of the barrier to permeation in r²SCAN+rVV10, with percentages of the values' mean size. A case's cells scatter by 0.42 eV (37%) on average, as a standard deviation, so a median of five is itself rough. In cells of 22 films, nearly all of light elements, eight k-points or single points in a second code (our DFT code) each moved it by under 0.01 eV (under 1%) on average. Relaxing at the final settings moved it by 0.02 eV (1%), mostly through one cell that fell by a fifth. In the learned potential, eight copies of the cell with one molecule lowered it by 0.04 eV (3%) on average, and by up to 0.12 eV, in the 20 that converged. A harder search from another seed gave the same value, to 0.03 eV, in 24 of 28 cells, a lower one in two, a higher one in one, and no path in one. ", "film_alone": {"atoms_in_a_cell": {"Al": 20, "O": 70, "Zr": 20}, "density_g_per_cm3": 4.66, "median_gap_at_Γ_eV": {"r²SCAN+rVV10": 3.95, "rev-vdW-DF2": 3.5, "PBE0-D3(BJ)": 5.84, "r²SCAN": 3.97}}, "definitions": "A cell's path is the lowest that was found on which the gas can go on without end, in any one direction, through the periodic film. A window is a narrow place between two voids, and a top is a maximum of the energy along a path. The barrier to permeation is the highest top's energy minus the free gas's, and is negative where the whole path lies below that. The barrier to diffusion is that top's energy minus the cell's lowest site's, for a gas that has come to equilibrium among the sites. The gas has to stay whole, with no new covalent bond, though it may bind to a metal's ion, and H₂O, NH₃, HF and H₂ to any cation. Nothing here includes pinholes, cracks, grain boundaries, pores wider than a cell or transport after a reaction, any of which can carry far more in a real film. The potential searched the windows, dropping any hop in which the gas reacts, and it alone shows that a path joins up. DFT converged those of its tops that could be the highest, and their rivals, and then relaxed to both sides of the highest. A ring is a loop of the film's bonds at that top. The gas is followed in straight lines from the top to the minima on both sides, and may cross the smallest ring well before or after the top, which counts only if that ring is still whole. A larger ring is also named if one was found around the gas at the top. A top's lowest vibration is taken for the one along the path, and is left out. The gas's vibrations are harmonic, with the film held. One whose force constant is negative or under 0.05 eV/Å² is listed as soft, and is raised to that wherever it's used. The film's strain energy is that of its atoms as they stand, with the gas taken away, minus the relaxed film's. Two of the film's atoms count as bonded up to 0.33 Å beyond their covalent radii's sum, but not a metal to a metal, Si or Ge, nor two cations that only share an edge. A bond is listed as broken or made only if their distance also changes by more than 0.5 Å.", "cells_with_a_value": 5, "doubts": ["Some of these results are doubtful; see the notes after them."], "median_barrier_to_permeation_eV": {"r²SCAN+rVV10": 5.54, "rev-vdW-DF2": 5.59, "PBE0-D3(BJ)": 5.4, "r²SCAN": 5.85}, "methods_with_dispersion_agree_on_that": {"on_the_sign": true, "spread_eV": 0.19, "as_a_percent_of_r²SCAN+rVV10's": 3}, "median_barrier_to_diffusion_eV": {"r²SCAN+rVV10": 4.17, "rev-vdW-DF2": 4.07, "PBE0-D3(BJ)": 4.02, "r²SCAN": 4.16}, "r²SCAN+rVV10's_medians_with_the_gas's_zero-point_energy_eV": {"permeation": 5.58, "diffusion": 4.17}, "rough_permeability": {"about": "By transition-state theory at each cell's highest top alone: (kT/h) × (q_top/q_gas) × exp(−E/kT) × L²/(3V) ÷ RT. E is the barrier to permeation with no zero-point energy, L the path's repeat and V the cell's volume. q_top is the partition function of the gas's vibrations there, less the lowest, and q_gas the free ideal gas's in a unit volume, both from the bottoms of their wells. Every method takes r²SCAN+rVV10's vibrations. For a dilute gas, the flux through a film is this times the difference in pressure, divided by the thickness. It leaves out other paths and tops, tunnelling, the film's own motion and any change in the film on heating. It's therefore uncertain by a power of ten at best, and by many where the barrier is high, the film is cold or the cells differ.", "median_log10_of_mol_per_m_s_Pa": {"25 °C": {"r²SCAN+rVV10": -108.6, "rev-vdW-DF2": -109.5, "PBE0-D3(BJ)": -106.3, "r²SCAN": -113.9}, "200 °C": {"r²SCAN+rVV10": -73.8, "rev-vdW-DF2": -74.4, "PBE0-D3(BJ)": -72.4, "r²SCAN": -77.1}, "400 °C": {"r²SCAN+rVV10": -56.2, "rev-vdW-DF2": -56.6, "PBE0-D3(BJ)": -55.2, "r²SCAN": -58.5}}, "r²SCAN+rVV10's_in_each_cell": {"25 °C": [-111.1, -132.1, -103.6, -103.3, -108.6], "200 °C": [-75.4, -88.6, -70.7, -70.4, -73.8], "400 °C": [-57.3, -66.6, -54.0, -53.8, -56.2]}}, "by_cell": {"cell 1": {"search": "The potential tried 71 windows and relaxed 196 hops among 62 sites, in 67,392 force calls. The path repeats after 10.9 Å. DFT was run at 2 of its 17 tops, and at 0 of rival paths.", "highest_top": {"energy_above_the_free_gas_eV": {"r²SCAN+rVV10": 5.69, "rev-vdW-DF2": 5.73, "PBE0-D3(BJ)": 5.58, "r²SCAN": 6.0}, "r²SCAN+rVV10": {"it_is": "a converged saddle", "zero-point_energy_above_the_free_gas's_eV": 0.04, "gas's_wavenumbers_per_cm": [260, 340], "nearest_contacts_Å": "Ar···O 2.43, Ar···O 2.45, Ar···O 2.47, Ar···Al 2.53, Ar···Al 2.55, Ar···O 2.56", "gas's_Bader_charge": -0.08, "from_its_centre_to_the_untouched_film's_nearest_atom_Å": 1.29, "film's_largest_move_Å": "O 1.26", "film's_strain_energy_eV": 3.24, "part_of_that_which_stays_once_the_film_is_relaxed_without_the_gas_eV": 0.06, "film's_bonds_changed": {"broken": {"Al–O": 2, "Zr–O": 3}, "made": {"Al–O": 2, "Zr–O": 2}}, "film's_atoms_within_4_Å_of_that_centre": "O 1.45 1.92 0.34; O -1.49 -0.66 -1.83; O -0.60 0.26 2.38; Al 0.22 -0.46 -2.48; Al 0.71 1.57 1.88; O 1.09 -1.79 -1.47; O 1.77 0.46 -2.07; O -2.46 -0.89 1.10; Zr -2.32 1.19 1.30; Zr -0.92 -1.83 2.15; Al 0.58 -2.97 -0.26; O -1.18 -2.94 0.12; O 0.93 -2.68 1.45; Al 2.78 -0.92 -1.31; O 2.08 0.73 2.50; O -0.63 2.70 2.11; Zr -2.89 -1.82 -0.72; O 3.61 0.26 -0.08; Zr 2.68 2.16 -1.11; O -2.38 2.79 0.01; O -0.61 0.89 -3.54; Al -2.44 0.40 -2.93; O -0.51 3.26 -2.10"}}, "barrier_to_diffusion_eV": {"r²SCAN+rVV10": 2.85, "rev-vdW-DF2": 2.61, "PBE0-D3(BJ)": 2.91, "r²SCAN": 2.86}, "the_step_across_that_top_in_r²SCAN+rVV10": {"gas's_move_Å": 5.2, "film's_largest_move_Å": 1.2, "smallest_ring_found_that_the_gas_passes_through": "Al₂Zr₃O₅", "top_above_the_minima_on_its_two_sides,_at_the_relaxations'_settings_eV": [2.78, 2.45]}}, "cell 2": {"search": "The potential tried 70 windows and relaxed 237 hops among 76 sites, in 82,649 force calls. The path repeats after 10.6 Å. DFT was run at 2 of its 12 tops, and at 3 of rival paths.", "highest_top": {"energy_above_the_free_gas_eV": {"r²SCAN+rVV10": 6.93, "rev-vdW-DF2": 7.17, "PBE0-D3(BJ)": 6.7, "r²SCAN": 7.18}, "r²SCAN+rVV10": {"it_is": "a converged saddle", "zero-point_energy_above_the_free_gas's_eV": 0.04, "gas's_wavenumbers_per_cm": [260, 350], "nearest_contacts_Å": "Ar···O 2.49, Ar···O 2.53, Ar···Zr 2.54, Ar···O 2.56, Ar···Zr 2.58, Ar···O 2.61", "gas's_Bader_charge": -0.04, "from_its_centre_to_the_untouched_film's_nearest_atom_Å": 1.05, "film's_largest_move_Å": "O 1.65", "film's_strain_energy_eV": 4.72, "part_of_that_which_stays_once_the_film_is_relaxed_without_the_gas_eV": 0.2, "film's_bonds_changed": {"broken": {"Al–O": 7, "Zr–O": 8}, "made": {"Al–O": 6, "Zr–O": 3}}, "film's_atoms_within_4_Å_of_that_centre": "O -0.54 -2.08 1.27; O -1.16 0.17 -2.24; Zr -0.51 2.18 -1.19; O -0.30 2.25 1.16; Zr 1.45 -2.05 0.62; O 0.28 -2.31 -1.17; O 2.05 0.39 -1.67; Zr -1.67 0.80 1.94; O 2.33 -0.44 1.49; O 0.09 0.65 2.99; O -2.41 2.03 0.26; Zr 1.48 2.15 2.28; Zr 0.85 -0.15 -3.36; Zr -1.32 -3.29 -0.08; O 1.35 3.16 -0.90; O 0.25 1.96 -3.11; O 3.06 1.95 0.85; O -3.61 0.06 1.20; Al -2.78 -0.37 -2.61; O 2.89 -2.48 -0.79; Zr 3.10 2.10 -1.16; O -2.03 -0.84 3.34"}}, "barrier_to_diffusion_eV": {"r²SCAN+rVV10": 4.78, "rev-vdW-DF2": 4.68, "PBE0-D3(BJ)": 4.82, "r²SCAN": 4.75}, "the_step_across_that_top_in_r²SCAN+rVV10": {"gas's_move_Å": 3.2, "film's_largest_move_Å": 1.6, "smallest_ring_found_that_the_gas_passes_through": "Zr₆O₆", "top_above_the_minima_on_its_two_sides,_at_the_relaxations'_settings_eV": [2.58, 2.2]}}, "cell 3": {"search": "The potential tried 71 windows and relaxed 139 hops among 61 sites, in 61,291 force calls. The path repeats after 10.7 Å. DFT was run at 2 of its 6 tops, and at 11 of rival paths.", "highest_top": {"energy_above_the_free_gas_eV": {"r²SCAN+rVV10": 5.25, "rev-vdW-DF2": 5.31, "PBE0-D3(BJ)": 5.09, "r²SCAN": 5.56}, "r²SCAN+rVV10": {"it_is": "a converged saddle", "zero-point_energy_above_the_free_gas's_eV": 0.04, "gas's_wavenumbers_per_cm": [270, 370], "nearest_contacts_Å": "Ar···O 2.39, Ar···Al 2.39, Ar···Al 2.43, Ar···Al 2.44, Ar···O 2.50, Ar···O 2.51", "gas's_Bader_charge": -0.08, "from_its_centre_to_the_untouched_film's_nearest_atom_Å": 2.17, "film's_largest_move_Å": "O 0.93", "film's_strain_energy_eV": 2.34, "film's_bonds_changed": {"broken": {"Al–O": 1, "Zr–O": 3}, "made": {"Al–O": 1, "Zr–O": 1}}, "film's_atoms_within_4_Å_of_that_centre": "O -0.75 -1.08 1.99; Al 0.30 -0.11 -2.37; Al 0.17 2.28 -0.83; Al 1.03 -0.81 2.06; O -1.01 1.24 -1.92; O -0.71 -1.57 -1.82; O 1.34 -2.01 0.69; O -0.86 2.31 0.71; O 1.49 0.95 1.98; O 1.36 1.39 -1.85; O 1.80 -1.33 -1.90; O -3.16 0.57 -0.03; Al -2.70 1.35 -1.54; O 1.46 3.02 0.48; Al 0.39 2.64 2.13; O 3.41 0.42 -0.25; Zr 0.87 -3.12 -1.27; Zr -2.11 0.31 2.79; O -0.92 -3.62 -0.13; O -3.17 -1.41 1.59; O -0.85 1.82 3.30; Zr 3.21 1.89 1.03; Al -3.75 -1.10 -0.09; Zr -1.63 -2.89 2.15"}}, "barrier_to_diffusion_eV": {"r²SCAN+rVV10": 4.17, "rev-vdW-DF2": 4.07, "PBE0-D3(BJ)": 4.02, "r²SCAN": 4.16}, "the_step_across_that_top_in_r²SCAN+rVV10": {"gas's_move_Å": 1.4, "film's_largest_move_Å": 2.4, "smallest_ring_found_that_the_gas_passes_through": "Al₄ZrO₅", "top_above_the_minima_on_its_two_sides,_at_the_relaxations'_settings_eV": [1.4, 1.86]}}, "cell 4": {"search": "The potential tried 72 windows and relaxed 204 hops among 70 sites, in 71,992 force calls. The path repeats after 10.9 Å. DFT was run at 4 of its 14 tops, and at 3 of rival paths.", "highest_top": {"energy_above_the_free_gas_eV": {"r²SCAN+rVV10": 5.23, "rev-vdW-DF2": 5.31, "PBE0-D3(BJ)": 5.2, "r²SCAN": 5.54}, "r²SCAN+rVV10": {"it_is": "a converged saddle", "zero-point_energy_above_the_free_gas's_eV": 0.04, "gas's_wavenumbers_per_cm": [220, 380], "nearest_contacts_Å": "Ar···O 2.38, Ar···Zr 2.45, Ar···O 2.52, Ar···O 2.57, Ar···O 2.62, Ar···O 2.66", "gas's_Bader_charge": -0.03, "from_its_centre_to_the_untouched_film's_nearest_atom_Å": 1.73, "film's_largest_move_Å": "O 1.06", "film's_strain_energy_eV": 3.11, "part_of_that_which_stays_once_the_film_is_relaxed_without_the_gas_eV": 0.16, "film's_bonds_changed": {"broken": {"Al–O": 1, "Zr–O": 4}, "made": {"Al–O": 3, "Zr–O": 2}}, "film's_atoms_within_4_Å_of_that_centre": "O 0.60 -2.28 -0.26; Zr 1.13 2.13 -0.41; O 1.35 1.42 1.57; O -1.41 -1.68 1.34; O -2.21 -0.71 -1.21; O -0.68 1.99 -1.63; Zr -0.41 0.87 2.73; Al -2.03 0.89 -1.95; Zr -1.45 -2.58 -0.50; O 2.35 1.04 -1.58; O -1.08 2.35 1.60; Zr 2.07 -1.81 1.59; O 0.63 -1.01 2.95; O 3.27 -0.75 0.19; Zr -3.29 -0.63 0.89; O -2.47 0.29 2.60; O -3.36 1.43 0.53; Zr 1.57 -3.02 -1.80; Al -0.82 -2.85 2.59; O -0.53 -3.14 -2.38"}}, "barrier_to_diffusion_eV": {"r²SCAN+rVV10": 3.94, "rev-vdW-DF2": 3.87, "PBE0-D3(BJ)": 3.88, "r²SCAN": 3.92}, "the_step_across_that_top_in_r²SCAN+rVV10": {"gas's_move_Å": 3.3, "film's_largest_move_Å": 1.2, "smallest_ring_found_that_the_gas_passes_through": "AlZr₄O₅", "top_above_the_minima_on_its_two_sides,_at_the_relaxations'_settings_eV": [3.74, 0.11]}}, "cell 5": {"search": "The potential tried 70 windows and relaxed 177 hops among 74 sites, in 65,465 force calls. The path repeats after 10.9 Å. DFT was run at 1 of its 12 tops, and at 7 of rival paths.", "highest_top": {"energy_above_the_free_gas_eV": {"r²SCAN+rVV10": 5.54, "rev-vdW-DF2": 5.59, "PBE0-D3(BJ)": 5.4, "r²SCAN": 5.85}, "r²SCAN+rVV10": {"it_is": "a converged saddle", "zero-point_energy_above_the_free_gas's_eV": 0.04, "gas's_wavenumbers_per_cm": [270, 400], "nearest_contacts_Å": "Ar···O 2.34, Ar···O 2.41, Ar···Zr 2.46, Ar···O 2.49, Ar···O 2.53, Ar···Al 2.54", "gas's_Bader_charge": -0.05, "from_its_centre_to_the_untouched_film's_nearest_atom_Å": 1.76, "film's_largest_move_Å": "O 0.67", "film's_strain_energy_eV": 2.63, "film's_bonds_changed": {"broken": {"Al–O": 1}, "made": {"Al–O": 1}}, "film's_atoms_within_4_Å_of_that_centre": "O 1.75 1.50 -0.38; O -1.58 -1.07 -1.47; Zr -0.59 -2.31 0.60; O -0.41 1.93 1.53; O -0.96 -0.78 2.21; Al 1.43 1.58 1.38; Al -0.09 -1.21 -2.39; O 0.83 -2.26 -1.19; O -0.53 2.40 -1.46; Al 1.16 1.84 -2.07; O 0.47 0.36 -2.99; O 1.17 -2.19 1.90; Al -0.96 0.85 2.91; O 1.13 0.62 3.11; Zr -1.60 2.96 0.13; Al 3.39 0.82 -0.42; O 3.12 0.79 1.40; O -2.57 -2.43 1.01; Al -3.10 -0.48 -1.99; Al 2.93 -2.21 -1.31; Zr 0.31 -1.64 3.61"}}, "barrier_to_diffusion_eV": {"r²SCAN+rVV10": 4.31, "rev-vdW-DF2": 4.24, "PBE0-D3(BJ)": 4.14, "r²SCAN": 4.29}, "the_step_across_that_top_in_r²SCAN+rVV10": {"gas's_move_Å": 6.3, "film's_largest_move_Å": 0.7, "smallest_ring_found_that_the_gas_passes_through": "Al₄ZrO₅", "top_above_the_minima_on_its_two_sides,_at_the_relaxations'_settings_eV": [3.47, 2.47]}}}, "notes_on_the_results": {"doubts": ["The search in cell 1 stopped at its limit, so a lower path is more likely to have been missed there.", "In cell 2, r²SCAN+rVV10 confirmed no saddle at 1 of the path's tops, and slid well aside and below the proposal there, so the value may be too low.", "In cell 2, r²SCAN+rVV10 failed at 1 of the proposed tops, which the path then had to avoid, so it may be too high.", "The search in cell 2 stopped at its limit, so a lower path is more likely to have been missed there.", "The search in cell 3 stopped at its limit, so a lower path is more likely to have been missed there.", "The search in cell 4 stopped at its limit, so a lower path is more likely to have been missed there.", "The search in cell 5 stopped at its limit, so a lower path is more likely to have been missed there."]}, "run_times": ["r²SCAN+rVV10 relaxation and vibrations of the free gas, in VASP (1 atoms): 98 s on 16 vCPUs (Intel Xeon).", "single points in r²SCAN+rVV10, then rev-vdW-DF2, then r²SCAN, then PBE0-D3(BJ), in VASP, 16 runs (1 to 111 atoms): 177 to 4,721 s each on 16 vCPUs (AMD EPYC, Intel Xeon).", "r²SCAN+rVV10 relaxation of the film alone, in VASP, 14 runs (110 atoms): 166 to 1,211 s each on 16 vCPUs (AMD EPYC, Intel Xeon).", "the search for sites and paths with the learned potential PET-MAD-S 1.6, 5 runs (111 atoms): 10,147 to 13,146 s each on 16 vCPUs (AMD EPYC).", "r²SCAN+rVV10 relaxation of the gas at a site, in VASP, 14 runs (111 atoms): 181 to 527 s each on 16 vCPUs (AMD EPYC, Intel Xeon).", "r²SCAN+rVV10 search for the saddle at a top, in VASP, 35 runs (111 atoms): 380 to 5,472 s each on 16 vCPUs (AMD EPYC, Intel Xeon).", "r²SCAN+rVV10 relaxations from both sides of the highest top, in VASP, 5 runs (111 atoms): 1,289 to 3,191 s each on 16 vCPUs (AMD EPYC, Intel Xeon).", "single points in r²SCAN+rVV10, in VASP, 10 runs (110 atoms): 254 to 474 s each on 16 vCPUs (AMD EPYC, Intel Xeon).", "r²SCAN+rVV10 vibrations of the gas in the held film, in VASP, 10 runs (111 atoms): 407 to 790 s each on 16 vCPUs (AMD EPYC, Intel Xeon).", "r²SCAN+rVV10 second search for a saddle, with the electrons converged to 1e-7 eV, in VASP, 5 runs (111 atoms): 966 to 2,140 s each on 16 vCPUs (AMD EPYC, Intel Xeon)."]}